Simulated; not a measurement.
{"formula": "Tl2InTiBr6", "space_group": "P-1", "property": "magnetic ground state among collinear orders", "method": {"name": "r²SCAN+U+rVV10 (U = 1.4 eV on Ti)", "program": "dft", "known_error": "On oxides and halides with a U in our tests, it told rightly whether a magnet has a net moment or is an antiferromagnet in 158 of 184, missed measured ordered moments by 0.3 μB on average, and gave an order to 10 of 11 that really have none. Its competing phases and elements may have used any of our builds. Put on one zero, their energies agreed within 0.13 meV per atom in nine of ten, but about one magnetic run in fifty ended in another state."}, "notes": ["The moments are spins alone, and a site's is that within a sphere whose radius is about 0.4 of its atom's shortest bond.", "The values with spin–orbit coupling rest on a further run, with no atom moved and the spins started along c. All the others leave it out.", "In our tests on five chlorides and bromides, the gap in r²SCAN with a U was up to 1.5 eV too narrow.", "A U can give moments to a compound with one d electron that really has none, as it does the metal SrVO₃, and VO₂, whose ions really pair.", "With a U, an order of the d orbitals can distort a crystal far more than it really does."], "caution": "Some of these results are doubtful; see the notes after them.", "structure": {"cell": {"a": 7.273, "b": 7.328, "c": 7.385, "alpha": 68.14, "beta": 68.19, "gamma": 68.27}, "sites": [["Tl", "2i", 0.2564, 0.2467, 0.2578], ["In", "1a", 0, 0, 0], ["Ti", "1h", 0.5, 0.5, 0.5], ["Br", "2i", 0.1743, 0.371, 0.6849], ["Br", "2i", 0.3081, 0.8243, 0.6328], ["Br", "2i", 0.3727, 0.6925, 0.1768]], "relaxed_in": "r²SCAN+U+rVV10 (U = 1.4 eV on Ti)", "starting_structure": "a calculated one from the Alexandria database"}, "values": {"magnetic_order": "ferromagnetic", "kind_of_order_is_decided_in_this_method": false, "net_moment_μB_per_formula_unit": 1.0, "magnetisation_T": 0.036, "site_moments_μB": {"Ti": 0.89}, "with_spin_orbit": {"sizes_of_spin_moments_μB": {"Ti": 0.89}, "net_spin_moment_μB_per_formula_unit": 1.0}, "without_it_on_the_same_k_points": {"sizes_of_spin_moments_μB": {"Ti": 0.89}, "net_spin_moment_μB_per_formula_unit": 1.0}, "list_of_orders": [{"order": "spins opposed in none of the Ti–Ti pairs at 7.27 Å, all at 7.33 Å and all at 7.39 Å", "energy_meV_per_magnetic_atom": -0.5}, {"order": "spins opposed in all of the Ti–Ti pairs at 7.27 Å, all at 7.33 Å and all at 7.39 Å", "energy_meV_per_magnetic_atom": -0.3}, {"order": "spins opposed in all of the Ti–Ti pairs at 7.27 Å, none at 7.33 Å and all at 7.39 Å", "energy_meV_per_magnetic_atom": -0.3}, {"order": "spins opposed in none of the Ti–Ti pairs at 7.27 Å, all at 7.33 Å and none at 7.39 Å", "energy_meV_per_magnetic_atom": -0.3}, {"order": "parallel spins", "energy_meV_per_magnetic_atom": 0}]}, "ground_state": {"method": "r²SCAN+U+rVV10", "program": "dft", "energy_above_hull_meV_per_atom": 33}, "notes_on_the_results": {"notes": ["By their coarse meshes of k-points, the list's energies can be several meV off.", "The crystal's relaxation began in space group R3 with 10 atoms in the primitive cell, and didn't keep that symmetry.", "The magnetic order is undecided, since the lowest states are too close to rank with confidence. One of them has opposed spins and no net moment, and the values are for another. The spins lie 7.3 Å or more apart and hardly couple, so they would be paramagnetic at all but the lowest temperatures.", "No state is clearly lower than this one, of those found from 13 collinear starts. The list's distances and energies, per Ti, are from rougher runs with fewer k-points, on the structure to which parallel spins first relaxed. With the two compared states relaxed and with the full k-points, the best other state lies 0.1 meV per Ti lower. That is so slight that parallel spins are shown by convention. The gap depends on the order: in r²SCAN+U+rVV10 and on the same k-points, another state, with opposed spins and no net moment, has a gap that is 0.18 eV wider. In the rougher runs, an opposed order at −0.2 meV per Ti has a gap in r²SCAN+U+rVV10 that is 0.29 eV wider than parallel spins'. The list leaves out further states, from −0.2 up.", "The electrons with a U may settle in several states, and this is the lowest that a search found in this cell. The orbitals with a U have less symmetry than the starting structure, and the atoms were free to follow. A run that starts from free atoms' orbitals, with high parallel spins, ends instead in a metal. That lies 37 meV per atom above the lowest state that a search of the orbitals finds, with both on a starting guess that a learned potential had relaxed and DFT hadn't."]}}